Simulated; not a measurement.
{"material": "amorphous Al₂Ca₂O₅ on 4H-SiC", "family": "amorphous insulators on GaN and silicon carbide", "design": {"channel": "4H-SiC", "host": "Ca", "guest": "Al", "share": 0.5, "nitrogen": 0}, "what": "one periodic stack of amorphous Al₂Ca₂O₅ and 4H-SiC(0001), with two interfaces", "formula": "Al24Ca24C120H24O72Si120", "method": "Quenched from the melt with the learned potential PET-MAD, and partly relaxed in r²SCAN with the channel's inner planes held. The barriers use this stack's line-up, HSE06 edges for the channel, and dielectric-dependent PBE0 edges for the vibrating glass. The channel is two mirrored halves, whose backs are capped with hydrogen and face each other across a gap.", "check_against_measurements": {"summary": "Barriers for holes were compared with 18 photoemission values from three groups, mostly of simple oxides on GaN. A change of insulator within one group's values was 0.63 eV off, against 1.03 eV for predicting no change, but among the metal oxides alone it was hardly better than predicting no change. Barriers for electrons failed the same check (1.6 eV off, no better than no change), and oxynitrides, the interface's own dipole and the other properties are unchecked.", "properties": {"barrier for holes": {"bar": "missed, with an error in a change of 0.63 eV, where 0.5 was allowed and predicting no change gives 1.03", "least_change_taken_as_resolved": "0.65 eV"}}, "failed": {"barrier for electrons": "an error in a change of 1.63 eV, against a bar of 0.50 and 1.60 for predicting no change"}}, "known_limit": "Against 12 measured cases on GaN and SiC, ten of this method's conduction edges were within about 0.8 eV, as often high as low. MgO's was about 3 eV too low, and that of an oxide of Al and Ti 1.5 eV too high. So a change in the barrier for electrons between insulators was no better than predicting none.", "caveats": ["By our own rule, a cell is partly crystallised if its cations' strongest Bragg peak is over half a perfect crystal's. Glassy ones have 0.15 to 0.4 of it, and some lie between.", "The hybrid's gaps of these glasses can miss those of real films by about 2 eV either way. Silica's is 9.9 eV against a measured 8.9 (Afanas'ev and Stesmans, 2000), and MgO's barriers on GaN are 2.3 eV for holes and 0.1 for electrons, against a measured 1.2 and 2.8 (Supardan and colleagues, 2019)."], "against_photoemission": "This very pair wasn't compared. In the check's Al₂O₃ on 4H-SiC, the insulator's conduction edge over the channel's valence edge is 0.82 eV below one group's measured value, and the barrier for holes is 0.71 eV above one group's measured value. In the check's Al₂Hf₂O₇ on 4H-SiC, the insulator's conduction edge over the channel's valence edge is 0.24 eV below one group's measured value, and the barrier for holes is 1.01 eV above one group's measured value. This design may miss by another amount.", "quench_ps": 13.8, "partly_crystallised": false, "strongest_bragg_peak_of_the_cations": 0.154, "barriers_ev": {"electrons": 1.647, "holes": 1.565}, "r2scan_gap_at_one_k_point_ev": 1.801, "largest_force_left_ev_angstrom": 0.087, "structure_from_learned_potential": {"lattice_angstrom": [[9.228, 5.328, 0.0], [-9.228, 5.328, 0.0], [0.0, 0.0, 46.708]], "sites_fractional": [["Si", 0.002, 0.5018, 0.5792], ["Si", 0.1685, 0.834, 0.5866], ["Si", 0.0047, 0.0037, 0.5865], ["Si", 0.1624, 0.337, 0.59], ["Si", 0.336, 0.6697, 0.5884], ["Si", 0.3363, 0.1741, 0.59], ["Si", 0.5017, 0.5037, 0.5885], ["Si", 0.6718, 0.8372, 0.5856], ["Si", 0.5024, 0.0046, 0.5859], ["Si", 0.6673, 0.3305, 0.5881], ["Si", 0.835, 0.6709, 0.5851], ["Si", 0.833, 0.1689, 0.5861], ["C", 0.1699, 0.668, 0.5726], ["C", 0.3339, 0.0037, 0.5741], ["C", 0.1687, 0.1728, 0.5749], ["C", 0.332, 0.501, 0.5752], ["C", 0.5019, 0.8355, 0.5737], ["C", 0.5038, 0.3368, 0.5746], ["C", 0.6675, 0.6683, 0.5726], ["C", 0.8376, 0.0047, 0.5729], ["C", 0.6679, 0.1682, 0.5725], ["C", 0.8331, 0.5008, 0.5739], ["C", 0.0033, 0.8359, 0.5726], ["C", 0.9993, 0.3338, 0.5727], ["Si", 0.168, 0.6673, 0.5319], ["Si", 0.3332, 0.0014, 0.5334], ["Si", 0.1677, 0.1683, 0.5338], ["Si", 0.333, 0.4997, 0.5339], ["Si", 0.5002, 0.8333, 0.533], ["Si", 0.5001, 0.3334, 0.5338], ["Si", 0.6662, 0.6667, 0.5326], ["Si", 0.834, 0.0007, 0.5326], ["Si", 0.6661, 0.1665, 0.5325], ["Si", 0.8322, 0.4997, 0.5322], ["Si", 0.0009, 0.8345, 0.5325], ["Si", 0.0003, 0.3326, 0.532], ["C", 0.1667, 0.5, 0.5194], ["C", 0.3333, 0.8333, 0.5194], ["C", 0.1667, 1.0, 0.5194], ["C", 0.3333, 0.3333, 0.5194], ["C", 0.5, 0.6667, 0.5194], ["C", 0.5, 0.1667, 0.5194], ["C", 0.6667, 0.5, 0.5194], ["C", 0.8333, 0.8333, 0.5194], ["C", 0.6667, 1.0, 0.5194], ["C", 0.8333, 0.3333, 0.5194], ["C", 0.0, 0.6667, 0.5194], ["C", 0.0, 0.1667, 0.5194], ["Si", 0.1667, 0.5, 0.4789], ["Si", 0.3333, 0.8333, 0.4789], ["Si", 0.1667, 1.0, 0.4789], ["Si", 0.3333, 0.3333, 0.4789], ["Si", 0.5, 0.6667, 0.4789], ["Si", 0.5, 0.1667, 0.4789], ["Si", 0.6667, 0.5, 0.4789], ["Si", 0.8333, 0.8333, 0.4789], ["Si", 0.6667, 1.0, 0.4789], ["Si", 0.8333, 0.3333, 0.4789], ["Si", 0.0, 0.6667, 0.4789], ["Si", 0.0, 0.1667, 0.4789], ["C", 0.1667, 0.6667, 0.4654], ["C", 0.3333, 0.0, 0.4654], ["C", 0.1667, 0.1667, 0.4654], ["C", 0.3333, 0.5, 0.4654], ["C", 0.5, 0.8333, 0.4654], ["C", 0.5, 0.3333, 0.4654], ["C", 0.6667, 0.6667, 0.4654], ["C", 0.8333, 0.0, 0.4654], ["C", 0.6667, 0.1667, 0.4654], ["C", 0.8333, 0.5, 0.4654], ["C", 0.0, 0.8333, 0.4654], ["C", 0.0, 0.3333, 0.4654], ["Si", 0.1667, 0.6667, 0.425], ["Si", 0.3333, 0.0, 0.425], ["Si", 0.1667, 0.1667, 0.425], ["Si", 0.3333, 0.5, 0.425], ["Si", 0.5, 0.8333, 0.425], ["Si", 0.5, 0.3333, 0.425], ["Si", 0.6667, 0.6667, 0.425], ["Si", 0.8333, 0.0, 0.425], ["Si", 0.6667, 0.1667, 0.425], ["Si", 0.8333, 0.5, 0.425], ["Si", 0.0, 0.8333, 0.425], ["Si", 0.0, 0.3333, 0.425], ["C", 1.0, 0.5, 0.4116], ["C", 0.1667, 0.8333, 0.4116], ["C", 0.0, 0.0, 0.4116], ["C", 0.1667, 0.3333, 0.4116], ["C", 0.3333, 0.6667, 0.4116], ["C", 0.3333, 0.1667, 0.4116], ["C", 0.5, 0.5, 0.4116], ["C", 0.6667, 0.8333, 0.4116], ["C", 0.5, 1.0, 0.4116], ["C", 0.6667, 0.3333, 0.4116], ["C", 0.8333, 0.6667, 0.4116], ["C", 0.8333, 0.1667, 0.4116], ["Si", 1.0, 0.5, 0.3711], ["Si", 0.1667, 0.8333, 0.3711], ["Si", 0.0, 0.0, 0.3711], ["Si", 0.1667, 0.3333, 0.3711], ["Si", 0.3333, 0.6667, 0.3711], ["Si", 0.3333, 0.1667, 0.3711], ["Si", 0.5, 0.5, 0.3711], ["Si", 0.6667, 0.8333, 0.3711], ["Si", 0.5, 1.0, 0.3711], ["Si", 0.6667, 0.3333, 0.3711], ["Si", 0.8333, 0.6667, 0.3711], ["Si", 0.8333, 0.1667, 0.3711], ["C", 0.1667, 0.6667, 0.3576], ["C", 0.3333, 0.0, 0.3576], ["C", 0.1667, 0.1667, 0.3576], ["C", 0.3333, 0.5, 0.3576], ["C", 0.5, 0.8333, 0.3576], ["C", 0.5, 0.3333, 0.3576], ["C", 0.6667, 0.6667, 0.3576], ["C", 0.8333, 0.0, 0.3576], ["C", 0.6667, 0.1667, 0.3576], ["C", 0.8333, 0.5, 0.3576], ["C", 0.0, 0.8333, 0.3576], ["C", 0.0, 0.3333, 0.3576], ["H", 0.1667, 0.6667, 0.3347], ["H", 0.3333, 0.0, 0.3347], ["H", 0.1667, 0.1667, 0.3347], ["H", 0.3333, 0.5, 0.3347], ["H", 0.5, 0.8333, 0.3347], ["H", 0.5, 0.3333, 0.3347], ["H", 0.6667, 0.6667, 0.3347], ["H", 0.8333, 0.0, 0.3347], ["H", 0.6667, 0.1667, 0.3347], ["H", 0.8333, 0.5, 0.3347], ["H", 0.0, 0.8333, 0.3347], ["H", 0.0, 0.3333, 0.3347], ["Si", 0.9999, 0.5032, 0.9998], ["Si", 0.1716, 0.835, 1.0], ["Si", 0.9992, 0.9994, 0.001], ["Si", 0.1675, 0.3367, 0.9995], ["Si", 0.3323, 0.6704, 0.0008], ["Si", 0.3335, 0.1693, 0.9998], ["Si", 0.4987, 0.5031, 0.9996], ["Si", 0.6676, 0.8366, 0.999], ["Si", 0.4992, 0.0034, 0.9988], ["Si", 0.6668, 0.3359, 0.0018], ["Si", 0.834, 0.6677, 0.0008], ["Si", 0.833, 0.1683, 0.9997], ["C", 0.1658, 0.6668, 0.0138], ["C", 0.3346, 0.003, 0.0134], ["C", 0.1653, 0.1687, 0.0129], ["C", 0.333, 0.5028, 0.0134], ["C", 0.5011, 0.8366, 0.0125], ["C", 0.5002, 0.3373, 0.0133], ["C", 0.6664, 0.669, 0.0128], ["C", 0.8329, 0.0019, 0.0132], ["C", 0.6662, 0.1673, 0.0133], ["C", 0.8344, 0.5024, 0.014], ["C", 0.0025, 0.8341, 0.0134], ["C", 0.0002, 0.3355, 0.0127], ["Si", 0.1662, 0.6664, 0.0542], ["Si", 0.3337, 0.0006, 0.0538], ["Si", 0.1663, 0.167, 0.0538], ["Si", 0.3332, 0.5004, 0.054], ["Si", 0.5004, 0.8341, 0.0536], ["Si", 0.4999, 0.3341, 0.0539], ["Si", 0.6663, 0.667, 0.0537], ["Si", 0.833, 0.0004, 0.0539], ["Si", 0.6662, 0.1662, 0.0539], ["Si", 0.8338, 0.5007, 0.0543], ["Si", 0.0008, 0.8335, 0.054], ["Si", 0.0001, 0.3337, 0.0537], ["C", 0.1667, 0.5, 0.0673], ["C", 0.3333, 0.8333, 0.0673], ["C", 0.1667, 1.0, 0.0673], ["C", 0.3333, 0.3333, 0.0673], ["C", 0.5, 0.6667, 0.0673], ["C", 0.5, 0.1667, 0.0673], ["C", 0.6667, 0.5, 0.0673], ["C", 0.8333, 0.8333, 0.0673], ["C", 0.6667, 1.0, 0.0673], ["C", 0.8333, 0.3333, 0.0673], ["C", 0.0, 0.6667, 0.0673], ["C", 0.0, 0.1667, 0.0673], ["Si", 0.1667, 0.5, 0.1078], ["Si", 0.3333, 0.8333, 0.1078], ["Si", 0.1667, 1.0, 0.1078], ["Si", 0.3333, 0.3333, 0.1078], ["Si", 0.5, 0.6667, 0.1078], ["Si", 0.5, 0.1667, 0.1078], ["Si", 0.6667, 0.5, 0.1078], ["Si", 0.8333, 0.8333, 0.1078], ["Si", 0.6667, 1.0, 0.1078], ["Si", 0.8333, 0.3333, 0.1078], ["Si", 0.0, 0.6667, 0.1078], ["Si", 0.0, 0.1667, 0.1078], ["C", 0.1667, 0.6667, 0.1213], ["C", 0.3333, 0.0, 0.1213], ["C", 0.1667, 0.1667, 0.1213], ["C", 0.3333, 0.5, 0.1213], ["C", 0.5, 0.8333, 0.1213], ["C", 0.5, 0.3333, 0.1213], ["C", 0.6667, 0.6667, 0.1213], ["C", 0.8333, 0.0, 0.1213], ["C", 0.6667, 0.1667, 0.1213], ["C", 0.8333, 0.5, 0.1213], ["C", 0.0, 0.8333, 0.1213], ["C", 0.0, 0.3333, 0.1213], ["Si", 0.1667, 0.6667, 0.1617], ["Si", 0.3333, 0.0, 0.1617], ["Si", 0.1667, 0.1667, 0.1617], ["Si", 0.3333, 0.5, 0.1617], ["Si", 0.5, 0.8333, 0.1617], ["Si", 0.5, 0.3333, 0.1617], ["Si", 0.6667, 0.6667, 0.1617], ["Si", 0.8333, 0.0, 0.1617], ["Si", 0.6667, 0.1667, 0.1617], ["Si", 0.8333, 0.5, 0.1617], ["Si", 0.0, 0.8333, 0.1617], ["Si", 0.0, 0.3333, 0.1617], ["C", 1.0, 0.5, 0.1751], ["C", 0.1667, 0.8333, 0.1751], ["C", 0.0, 0.0, 0.1751], ["C", 0.1667, 0.3333, 0.1751], ["C", 0.3333, 0.6667, 0.1751], ["C", 0.3333, 0.1667, 0.1751], ["C", 0.5, 0.5, 0.1751], ["C", 0.6667, 0.8333, 0.1751], ["C", 0.5, 1.0, 0.1751], ["C", 0.6667, 0.3333, 0.1751], ["C", 0.8333, 0.6667, 0.1751], ["C", 0.8333, 0.1667, 0.1751], ["Si", 1.0, 0.5, 0.2156], ["Si", 0.1667, 0.8333, 0.2156], ["Si", 0.0, 0.0, 0.2156], ["Si", 0.1667, 0.3333, 0.2156], ["Si", 0.3333, 0.6667, 0.2156], ["Si", 0.3333, 0.1667, 0.2156], ["Si", 0.5, 0.5, 0.2156], ["Si", 0.6667, 0.8333, 0.2156], ["Si", 0.5, 1.0, 0.2156], ["Si", 0.6667, 0.3333, 0.2156], ["Si", 0.8333, 0.6667, 0.2156], ["Si", 0.8333, 0.1667, 0.2156], ["C", 0.1667, 0.6667, 0.2291], ["C", 0.3333, 0.0, 0.2291], ["C", 0.1667, 0.1667, 0.2291], ["C", 0.3333, 0.5, 0.2291], ["C", 0.5, 0.8333, 0.2291], ["C", 0.5, 0.3333, 0.2291], ["C", 0.6667, 0.6667, 0.2291], ["C", 0.8333, 0.0, 0.2291], ["C", 0.6667, 0.1667, 0.2291], ["C", 0.8333, 0.5, 0.2291], ["C", 0.0, 0.8333, 0.2291], ["C", 0.0, 0.3333, 0.2291], ["H", 0.1667, 0.6667, 0.252], ["H", 0.3333, 0.0, 0.252], ["H", 0.1667, 0.1667, 0.252], ["H", 0.3333, 0.5, 0.252], ["H", 0.5, 0.8333, 0.252], ["H", 0.5, 0.3333, 0.252], ["H", 0.6667, 0.6667, 0.252], ["H", 0.8333, 0.0, 0.252], ["H", 0.6667, 0.1667, 0.252], ["H", 0.8333, 0.5, 0.252], ["H", 0.0, 0.8333, 0.252], ["H", 0.0, 0.3333, 0.252], ["O", 0.4772, 0.2898, 0.7695], ["Al", 0.9591, 0.2566, 0.6526], ["O", 0.0126, 0.4414, 0.6702], ["Al", 0.2467, 0.1783, 0.8498], ["O", 0.426, 0.9505, 0.7177], ["O", 0.2829, 0.9286, 0.6668], ["Ca", 0.6241, 0.5586, 0.8499], ["O", 0.9203, 0.8942, 0.7864], ["O", 0.0697, 0.4062, 0.7916], ["O", 0.3293, 0.523, 0.9126], ["O", 0.1282, 0.3412, 0.6239], ["O", 0.4928, 0.0899, 0.8775], ["O", 0.1111, 0.1234, 0.7533], ["O", 0.6109, 0.7127, 0.8848], ["Al", 0.9392, 0.9669, 0.7519], ["O", 0.9998, 0.5659, 0.8922], ["O", 0.2246, 0.8102, 0.8237], ["Ca", 0.24, 0.4431, 0.6686], ["O", 0.6961, 0.8425, 0.6203], ["Al", 0.3921, 0.1495, 0.7933], ["O", 0.4819, 0.5046, 0.9639], ["O", 0.4581, 0.8243, 0.7932], ["O", 0.8307, 0.0932, 0.8246], ["O", 0.8811, 0.8234, 0.9152], ["O", 0.1088, 0.2203, 0.857], ["Ca", 0.4674, 0.9224, 0.8385], ["Al", 0.446, 0.6965, 0.8954], ["O", 0.3306, 0.1943, 0.9094], ["O", 0.8071, 0.0204, 0.7475], ["Ca", 0.9734, 0.6183, 0.6504], ["O", 0.5085, 0.0124, 0.6214], ["O", 0.8303, 0.1819, 0.9642], ["Al", 0.8489, 0.6966, 0.7011], ["Ca", 0.3636, 0.5716, 0.7879], ["O", 0.3176, 0.9827, 0.7747], ["O", 0.6793, 0.3402, 0.9667], ["Ca", 0.3215, 0.283, 0.7359], ["O", 0.3388, 0.6898, 0.866], ["O", 0.4289, 0.3152, 0.8549], ["Al", 0.3479, 0.8507, 0.943], ["O", 0.8482, 0.8035, 0.8501], ["O", 0.7746, 0.5264, 0.6779], ["O", 0.9463, 0.874, 0.7213], ["O", 0.481, 0.8578, 0.6652], ["Ca", 0.5765, 0.9437, 0.7522], ["O", 0.174, 0.813, 0.6208], ["Ca", 0.6767, 0.0367, 0.924], ["Al", 0.0153, 0.5059, 0.7681], ["Al", 0.2846, 0.8171, 0.7885], ["O", 0.7023, 0.6149, 0.7262], ["O", 0.8164, 0.8066, 0.6713], ["Al", 0.8482, 0.3985, 0.8838], ["O", 0.1823, 0.3528, 0.9638], ["O", 0.8553, 0.4847, 0.7844], ["O", 0.6865, 0.8438, 0.9636], ["O", 0.5606, 0.785, 0.715], ["O", 0.2505, 0.8804, 0.9133], ["O", 0.5273, 0.1572, 0.8197], ["Al", 0.541, 0.2376, 0.8536], ["Ca", 0.0593, 0.8877, 0.8201], ["Ca", 0.5541, 0.3906, 0.6562], ["O", 0.2006, 0.0045, 0.8647], ["Ca", 0.0127, 0.6997, 0.9317], ["Al", 0.9148, 0.1457, 0.8581], ["O", 0.7855, 0.1636, 0.6712], ["Ca", 0.1662, 0.7586, 0.8691], ["Ca", 0.0512, 0.1872, 0.7939], ["O", 0.4248, 0.5206, 0.748], ["O", 0.8423, 0.681, 0.62], ["Ca", 0.5128, 0.3338, 0.9362], ["O", 0.1889, 0.8238, 0.9655], ["O", 0.5644, 0.1914, 0.6726], ["Al", 0.4106, 0.0579, 0.6899], ["Al", 0.8437, 0.8339, 0.6353], ["O", 0.9849, 0.9829, 0.9657], ["Ca", 0.167, 0.452, 0.8739], ["Al", 0.3313, 0.5169, 0.9495], ["Al", 0.7995, 0.8433, 0.8834], ["O", 0.9973, 0.9867, 0.6217], ["O", 0.5064, 0.5176, 0.6228], ["Al", 0.5362, 0.607, 0.7189], ["O", 0.7737, 0.3031, 0.916], ["O", 0.9829, 0.4965, 0.9641], ["Al", 0.3497, 0.8571, 0.6408], ["O", 0.7147, 0.3906, 0.86], ["O", 0.3392, 0.1874, 0.6242], ["Ca", 0.546, 0.6989, 0.6543], ["O", 0.8368, 0.6781, 0.9654], ["O", 0.0567, 0.1959, 0.6735], ["O", 0.237, 0.1394, 0.8127], ["O", 0.5769, 0.6107, 0.8079], ["Ca", 0.1744, 0.0717, 0.6592], ["O", 0.8294, 0.1802, 0.621], ["O", 0.0272, 0.6972, 0.6989], ["Ca", 0.1765, 0.9075, 0.7312], ["Al", 0.3236, 0.0456, 0.8936], ["Ca", 0.7302, 0.8499, 0.8104], ["Al", 0.6587, 0.1567, 0.6439], ["Ca", 0.8419, 0.0089, 0.6981], ["O", 0.679, 0.3182, 0.6228], ["Al", 0.4182, 0.8006, 0.6996], ["O", 0.9758, 0.4483, 0.7313], ["O", 0.169, 0.6838, 0.7651], ["Ca", 0.6593, 0.5168, 0.7715], ["Ca", 0.1518, 0.1491, 0.9368], ["Ca", 0.7783, 0.3401, 0.6998], ["O", 0.4599, 0.5088, 0.6862], ["Al", 0.8318, 0.8283, 0.9501], ["O", 0.8249, 0.0225, 0.8865], ["O", 0.924, 0.3143, 0.8638], ["O", 0.2612, 0.632, 0.6983], ["O", 0.492, 0.9953, 0.9636], ["Al", 0.0781, 0.5637, 0.7037], ["O", 0.3383, 0.69, 0.6231], ["O", 0.4699, 0.8326, 0.919], ["O", 0.3279, 0.6694, 0.9649], ["Al", 0.8301, 0.3386, 0.9511], ["O", 0.334, 0.1781, 0.9656], ["O", 0.3066, 0.1292, 0.7025], ["Ca", 0.8251, 0.317, 0.8154]]}, "structure_after_r2scan": {"lattice_angstrom": [[9.228, 5.328, 0.0], [-9.228, 5.328, 0.0], [0.0, 0.0, 46.708]], "sites_fractional": [["Si", 0.0016, 0.4995, 0.5783], ["Si", 0.1673, 0.8317, 0.5866], ["Si", 0.0032, 0.0009, 0.5867], ["Si", 0.1615, 0.3347, 0.5898], ["Si", 0.3352, 0.6667, 0.5882], ["Si", 0.3346, 0.1711, 0.5901], ["Si", 0.5008, 0.5015, 0.5887], ["Si", 0.6704, 0.8346, 0.5858], ["Si", 0.5008, 0.0012, 0.5861], ["Si", 0.6652, 0.3269, 0.5883], ["Si", 0.8345, 0.669, 0.5853], ["Si", 0.8315, 0.1662, 0.5861], ["C", 0.1691, 0.666, 0.5725], ["C", 0.3332, 0.0016, 0.5741], ["C", 0.1674, 0.1702, 0.575], ["C", 0.3313, 0.4987, 0.5751], ["C", 0.5011, 0.8334, 0.5737], ["C", 0.5026, 0.3347, 0.5748], ["C", 0.6667, 0.6662, 0.5727], ["C", 0.8364, 0.0025, 0.573], ["C", 0.6664, 0.1654, 0.5726], ["C", 0.8322, 0.4984, 0.5741], ["C", 0.0025, 0.834, 0.5726], ["C", 0.9982, 0.3315, 0.5725], ["Si", 0.1679, 0.6669, 0.5319], ["Si", 0.3331, 0.0011, 0.5335], ["Si", 0.1675, 0.1678, 0.534], ["Si", 0.3331, 0.4993, 0.534], ["Si", 0.5003, 0.8329, 0.5332], ["Si", 0.4999, 0.3329, 0.534], ["Si", 0.6662, 0.6665, 0.5328], ["Si", 0.8338, 0.0004, 0.5329], ["Si", 0.6657, 0.1658, 0.5327], ["Si", 0.832, 0.4993, 0.5322], ["Si", 0.0008, 0.8344, 0.5327], ["Si", 0.0001, 0.3322, 0.5319], ["C", 0.1667, 0.5, 0.5194], ["C", 0.3333, 0.8333, 0.5194], ["C", 0.1667, 1.0, 0.5194], ["C", 0.3333, 0.3333, 0.5194], ["C", 0.5, 0.6667, 0.5194], ["C", 0.5, 0.1667, 0.5194], ["C", 0.6667, 0.5, 0.5194], ["C", 0.8333, 0.8333, 0.5194], ["C", 0.6667, 1.0, 0.5194], ["C", 0.8333, 0.3333, 0.5194], ["C", 0.0, 0.6667, 0.5194], ["C", 0.0, 0.1667, 0.5194], ["Si", 0.1667, 0.5, 0.4789], ["Si", 0.3333, 0.8333, 0.4789], ["Si", 0.1667, 1.0, 0.4789], ["Si", 0.3333, 0.3333, 0.4789], ["Si", 0.5, 0.6667, 0.4789], ["Si", 0.5, 0.1667, 0.4789], ["Si", 0.6667, 0.5, 0.4789], ["Si", 0.8333, 0.8333, 0.4789], ["Si", 0.6667, 1.0, 0.4789], ["Si", 0.8333, 0.3333, 0.4789], ["Si", 0.0, 0.6667, 0.4789], ["Si", 0.0, 0.1667, 0.4789], ["C", 0.1667, 0.6667, 0.4654], ["C", 0.3333, 0.0, 0.4654], ["C", 0.1667, 0.1667, 0.4654], ["C", 0.3333, 0.5, 0.4654], ["C", 0.5, 0.8333, 0.4654], ["C", 0.5, 0.3333, 0.4654], ["C", 0.6667, 0.6667, 0.4654], ["C", 0.8333, 0.0, 0.4654], ["C", 0.6667, 0.1667, 0.4654], ["C", 0.8333, 0.5, 0.4654], ["C", 0.0, 0.8333, 0.4654], ["C", 0.0, 0.3333, 0.4654], ["Si", 0.1667, 0.6667, 0.425], ["Si", 0.3333, 0.0, 0.425], ["Si", 0.1667, 0.1667, 0.425], ["Si", 0.3333, 0.5, 0.425], ["Si", 0.5, 0.8333, 0.425], ["Si", 0.5, 0.3333, 0.425], ["Si", 0.6667, 0.6667, 0.425], ["Si", 0.8333, 0.0, 0.425], ["Si", 0.6667, 0.1667, 0.425], ["Si", 0.8333, 0.5, 0.425], ["Si", 0.0, 0.8333, 0.425], ["Si", 0.0, 0.3333, 0.425], ["C", 1.0, 0.5, 0.4116], ["C", 0.1667, 0.8333, 0.4116], ["C", 0.0, 0.0, 0.4116], ["C", 0.1667, 0.3333, 0.4116], ["C", 0.3333, 0.6667, 0.4116], ["C", 0.3333, 0.1667, 0.4116], ["C", 0.5, 0.5, 0.4116], ["C", 0.6667, 0.8333, 0.4116], ["C", 0.5, 1.0, 0.4116], ["C", 0.6667, 0.3333, 0.4116], ["C", 0.8333, 0.6667, 0.4116], ["C", 0.8333, 0.1667, 0.4116], ["Si", 1.0, 0.5, 0.3711], ["Si", 0.1667, 0.8333, 0.3711], ["Si", 0.0, 0.0, 0.3711], ["Si", 0.1667, 0.3333, 0.3711], ["Si", 0.3333, 0.6667, 0.3711], ["Si", 0.3333, 0.1667, 0.3711], ["Si", 0.5, 0.5, 0.3711], ["Si", 0.6667, 0.8333, 0.3711], ["Si", 0.5, 1.0, 0.3711], ["Si", 0.6667, 0.3333, 0.3711], ["Si", 0.8333, 0.6667, 0.3711], ["Si", 0.8333, 0.1667, 0.3711], ["C", 0.1667, 0.6667, 0.3576], ["C", 0.3333, 0.0, 0.3576], ["C", 0.1667, 0.1667, 0.3576], ["C", 0.3333, 0.5, 0.3576], ["C", 0.5, 0.8333, 0.3576], ["C", 0.5, 0.3333, 0.3576], ["C", 0.6667, 0.6667, 0.3576], ["C", 0.8333, 0.0, 0.3576], ["C", 0.6667, 0.1667, 0.3576], ["C", 0.8333, 0.5, 0.3576], ["C", 0.0, 0.8333, 0.3576], ["C", 0.0, 0.3333, 0.3576], ["H", 0.1667, 0.6667, 0.3347], ["H", 0.3333, 0.0, 0.3347], ["H", 0.1667, 0.1667, 0.3347], ["H", 0.3333, 0.5, 0.3347], ["H", 0.5, 0.8333, 0.3347], ["H", 0.5, 0.3333, 0.3347], ["H", 0.6667, 0.6667, 0.3347], ["H", 0.8333, 0.0, 0.3347], ["H", 0.6667, 0.1667, 0.3347], ["H", 0.8333, 0.5, 0.3347], ["H", 0.0, 0.8333, 0.3347], ["H", 0.0, 0.3333, 0.3347], ["Si", 0.9977, 0.4994, 0.9997], ["Si", 0.1704, 0.8324, 0.9999], ["Si", 0.9981, 0.997, 0.0007], ["Si", 0.1659, 0.3335, 0.9996], ["Si", 0.3306, 0.6669, 0.001], ["Si", 0.332, 0.1665, 0.9998], ["Si", 0.4986, 0.5004, 0.9997], ["Si", 0.667, 0.8338, 0.9989], ["Si", 0.4977, 0.9999, 0.9985], ["Si", 0.6654, 0.3332, 0.0016], ["Si", 0.8331, 0.6652, 0.0009], ["Si", 0.8315, 0.1653, 0.9998], ["C", 0.1641, 0.6639, 0.0138], ["C", 0.3337, 0.0006, 0.0133], ["C", 0.1641, 0.1661, 0.013], ["C", 0.3322, 0.5002, 0.0134], ["C", 0.4999, 0.8335, 0.0124], ["C", 0.4992, 0.3345, 0.0134], ["C", 0.6656, 0.6666, 0.013], ["C", 0.8321, 0.9998, 0.0133], ["C", 0.6646, 0.1646, 0.0132], ["C", 0.833, 0.4998, 0.0141], ["C", 0.0019, 0.8322, 0.0135], ["C", 0.9991, 0.3328, 0.0128], ["Si", 0.1658, 0.6657, 0.054], ["Si", 0.3336, 0.0002, 0.0536], ["Si", 0.1659, 0.1664, 0.0537], ["Si", 0.3331, 0.5, 0.0539], ["Si", 0.5003, 0.8336, 0.0534], ["Si", 0.4999, 0.3337, 0.0538], ["Si", 0.6661, 0.6665, 0.0537], ["Si", 0.8329, 0.0001, 0.0538], ["Si", 0.6657, 0.1655, 0.0537], ["Si", 0.8336, 0.5003, 0.0542], ["Si", 0.0009, 0.8332, 0.0538], ["Si", 0.9999, 0.3332, 0.0536], ["C", 0.1667, 0.5, 0.0673], ["C", 0.3333, 0.8333, 0.0673], ["C", 0.1667, 1.0, 0.0673], ["C", 0.3333, 0.3333, 0.0673], ["C", 0.5, 0.6667, 0.0673], ["C", 0.5, 0.1667, 0.0673], ["C", 0.6667, 0.5, 0.0673], ["C", 0.8333, 0.8333, 0.0673], ["C", 0.6667, 1.0, 0.0673], ["C", 0.8333, 0.3333, 0.0673], ["C", 0.0, 0.6667, 0.0673], ["C", 0.0, 0.1667, 0.0673], ["Si", 0.1667, 0.5, 0.1078], ["Si", 0.3333, 0.8333, 0.1078], ["Si", 0.1667, 1.0, 0.1078], ["Si", 0.3333, 0.3333, 0.1078], ["Si", 0.5, 0.6667, 0.1078], ["Si", 0.5, 0.1667, 0.1078], ["Si", 0.6667, 0.5, 0.1078], ["Si", 0.8333, 0.8333, 0.1078], ["Si", 0.6667, 1.0, 0.1078], ["Si", 0.8333, 0.3333, 0.1078], ["Si", 0.0, 0.6667, 0.1078], ["Si", 0.0, 0.1667, 0.1078], ["C", 0.1667, 0.6667, 0.1213], ["C", 0.3333, 0.0, 0.1213], ["C", 0.1667, 0.1667, 0.1213], ["C", 0.3333, 0.5, 0.1213], ["C", 0.5, 0.8333, 0.1213], ["C", 0.5, 0.3333, 0.1213], ["C", 0.6667, 0.6667, 0.1213], ["C", 0.8333, 0.0, 0.1213], ["C", 0.6667, 0.1667, 0.1213], ["C", 0.8333, 0.5, 0.1213], ["C", 0.0, 0.8333, 0.1213], ["C", 0.0, 0.3333, 0.1213], ["Si", 0.1667, 0.6667, 0.1617], ["Si", 0.3333, 0.0, 0.1617], ["Si", 0.1667, 0.1667, 0.1617], ["Si", 0.3333, 0.5, 0.1617], ["Si", 0.5, 0.8333, 0.1617], ["Si", 0.5, 0.3333, 0.1617], ["Si", 0.6667, 0.6667, 0.1617], ["Si", 0.8333, 0.0, 0.1617], ["Si", 0.6667, 0.1667, 0.1617], ["Si", 0.8333, 0.5, 0.1617], ["Si", 0.0, 0.8333, 0.1617], ["Si", 0.0, 0.3333, 0.1617], ["C", 1.0, 0.5, 0.1751], ["C", 0.1667, 0.8333, 0.1751], ["C", 0.0, 0.0, 0.1751], ["C", 0.1667, 0.3333, 0.1751], ["C", 0.3333, 0.6667, 0.1751], ["C", 0.3333, 0.1667, 0.1751], ["C", 0.5, 0.5, 0.1751], ["C", 0.6667, 0.8333, 0.1751], ["C", 0.5, 1.0, 0.1751], ["C", 0.6667, 0.3333, 0.1751], ["C", 0.8333, 0.6667, 0.1751], ["C", 0.8333, 0.1667, 0.1751], ["Si", 1.0, 0.5, 0.2156], ["Si", 0.1667, 0.8333, 0.2156], ["Si", 0.0, 0.0, 0.2156], ["Si", 0.1667, 0.3333, 0.2156], ["Si", 0.3333, 0.6667, 0.2156], ["Si", 0.3333, 0.1667, 0.2156], ["Si", 0.5, 0.5, 0.2156], ["Si", 0.6667, 0.8333, 0.2156], ["Si", 0.5, 1.0, 0.2156], ["Si", 0.6667, 0.3333, 0.2156], ["Si", 0.8333, 0.6667, 0.2156], ["Si", 0.8333, 0.1667, 0.2156], ["C", 0.1667, 0.6667, 0.2291], ["C", 0.3333, 0.0, 0.2291], ["C", 0.1667, 0.1667, 0.2291], ["C", 0.3333, 0.5, 0.2291], ["C", 0.5, 0.8333, 0.2291], ["C", 0.5, 0.3333, 0.2291], ["C", 0.6667, 0.6667, 0.2291], ["C", 0.8333, 0.0, 0.2291], ["C", 0.6667, 0.1667, 0.2291], ["C", 0.8333, 0.5, 0.2291], ["C", 0.0, 0.8333, 0.2291], ["C", 0.0, 0.3333, 0.2291], ["H", 0.1667, 0.6667, 0.252], ["H", 0.3333, 0.0, 0.252], ["H", 0.1667, 0.1667, 0.252], ["H", 0.3333, 0.5, 0.252], ["H", 0.5, 0.8333, 0.252], ["H", 0.5, 0.3333, 0.252], ["H", 0.6667, 0.6667, 0.252], ["H", 0.8333, 0.0, 0.252], ["H", 0.6667, 0.1667, 0.252], ["H", 0.8333, 0.5, 0.252], ["H", 0.0, 0.8333, 0.252], ["H", 0.0, 0.3333, 0.252], ["O", 0.4657, 0.2657, 0.7699], ["Al", 0.9543, 0.25, 0.6525], ["O", 0.0065, 0.4327, 0.6694], ["Al", 0.2455, 0.1609, 0.8514], ["O", 0.4179, 0.9358, 0.7186], ["O", 0.2754, 0.9148, 0.6671], ["Ca", 0.624, 0.538, 0.8502], ["O", 0.9056, 0.8609, 0.7857], ["O", 0.0692, 0.3932, 0.7907], ["O", 0.3304, 0.51, 0.9132], ["O", 0.125, 0.3382, 0.6235], ["O", 0.4926, 0.069, 0.878], ["O", 0.1023, 0.0949, 0.7536], ["O", 0.6075, 0.6951, 0.8841], ["Al", 0.9263, 0.9429, 0.7524], ["O", 0.9852, 0.5493, 0.8935], ["O", 0.2002, 0.7676, 0.8231], ["Ca", 0.236, 0.4338, 0.6678], ["O", 0.6931, 0.8378, 0.6205], ["Al", 0.3778, 0.1289, 0.7942], ["O", 0.4823, 0.4998, 0.9642], ["O", 0.4395, 0.8024, 0.7921], ["O", 0.8458, 0.0827, 0.8247], ["O", 0.8785, 0.8112, 0.9154], ["O", 0.1109, 0.2025, 0.8615], ["Ca", 0.4414, 0.8935, 0.8382], ["Al", 0.4452, 0.6839, 0.8956], ["O", 0.3263, 0.1708, 0.9093], ["O", 0.802, 0.0055, 0.7484], ["Ca", 0.9706, 0.6158, 0.6513], ["O", 0.5054, 0.005, 0.6217], ["O", 0.8276, 0.1766, 0.9643], ["Al", 0.8385, 0.6809, 0.7013], ["Ca", 0.3607, 0.554, 0.7889], ["O", 0.2833, 0.9557, 0.7778], ["O", 0.6767, 0.3362, 0.9665], ["Ca", 0.3116, 0.2632, 0.7366], ["O", 0.3327, 0.6743, 0.8669], ["O", 0.4295, 0.2965, 0.8556], ["Al", 0.3459, 0.8365, 0.9435], ["O", 0.8489, 0.7866, 0.8506], ["O", 0.7662, 0.5163, 0.6772], ["O", 0.9338, 0.8565, 0.721], ["O", 0.4739, 0.8449, 0.666], ["Ca", 0.5719, 0.9264, 0.7525], ["O", 0.1722, 0.8089, 0.6207], ["Ca", 0.6725, 0.0257, 0.9241], ["Al", 0.0059, 0.4851, 0.7671], ["Al", 0.2643, 0.7889, 0.7877], ["O", 0.6927, 0.5949, 0.7265], ["O", 0.8112, 0.798, 0.6713], ["Al", 0.8434, 0.3794, 0.884], ["O", 0.1807, 0.3482, 0.964], ["O", 0.8433, 0.4548, 0.7834], ["O", 0.6866, 0.8395, 0.9637], ["O", 0.5497, 0.766, 0.7159], ["O", 0.2464, 0.857, 0.913], ["O", 0.5082, 0.1273, 0.82], ["Al", 0.5374, 0.2141, 0.8536], ["Ca", 0.0622, 0.8756, 0.8179], ["Ca", 0.5445, 0.3784, 0.656], ["O", 0.2064, 0.9843, 0.8637], ["Ca", 0.0097, 0.6893, 0.9325], ["Al", 0.9183, 0.1307, 0.8593], ["O", 0.7807, 0.155, 0.6713], ["Ca", 0.1481, 0.7345, 0.8691], ["Ca", 0.0474, 0.173, 0.7929], ["O", 0.4174, 0.5003, 0.7487], ["O", 0.8418, 0.678, 0.6202], ["Ca", 0.5066, 0.3217, 0.936], ["O", 0.188, 0.8198, 0.9655], ["O", 0.5561, 0.1782, 0.6731], ["Al", 0.4024, 0.043, 0.6906], ["Al", 0.8409, 0.8295, 0.6353], ["O", 0.984, 0.98, 0.9654], ["Ca", 0.1702, 0.4349, 0.8752], ["Al", 0.3316, 0.5107, 0.9502], ["Al", 0.7966, 0.8267, 0.8834], ["O", 0.9942, 0.9824, 0.6218], ["O", 0.5044, 0.5132, 0.623], ["Al", 0.5269, 0.5885, 0.7195], ["O", 0.7646, 0.286, 0.9161], ["O", 0.9782, 0.489, 0.9641], ["Al", 0.3466, 0.8479, 0.641], ["O", 0.7141, 0.3656, 0.8582], ["O", 0.3362, 0.1818, 0.6243], ["Ca", 0.5478, 0.6924, 0.6553], ["O", 0.8363, 0.6747, 0.9657], ["O", 0.0525, 0.1875, 0.6729], ["O", 0.2286, 0.1304, 0.8139], ["O", 0.5723, 0.5931, 0.809], ["Ca", 0.1714, 0.0622, 0.6591], ["O", 0.827, 0.177, 0.6211], ["O", 0.0161, 0.6798, 0.6998], ["Ca", 0.1626, 0.8918, 0.7324], ["Al", 0.3225, 0.0231, 0.8939], ["Ca", 0.7308, 0.8324, 0.8124], ["Al", 0.6543, 0.1496, 0.6441], ["Ca", 0.8465, 0.0056, 0.6985], ["O", 0.6744, 0.3114, 0.623], ["Al", 0.4097, 0.7855, 0.7003], ["O", 0.9669, 0.4247, 0.7304], ["O", 0.1506, 0.6665, 0.7624], ["Ca", 0.6514, 0.4944, 0.772], ["Ca", 0.1519, 0.1445, 0.9364], ["Ca", 0.7696, 0.3306, 0.6997], ["O", 0.4534, 0.4961, 0.6862], ["Al", 0.8316, 0.8235, 0.9502], ["O", 0.8182, 0.0043, 0.8864], ["O", 0.9283, 0.3001, 0.865], ["O", 0.2531, 0.6171, 0.6984], ["O", 0.4892, 0.9876, 0.9633], ["Al", 0.0706, 0.5489, 0.704], ["O", 0.335, 0.6845, 0.6229], ["O", 0.4698, 0.8179, 0.9197], ["O", 0.3245, 0.6626, 0.9649], ["Al", 0.825, 0.3306, 0.9509], ["O", 0.3311, 0.175, 0.9656], ["O", 0.2976, 0.1143, 0.7026], ["Ca", 0.8317, 0.3029, 0.8162]]}, "definitions": "The barrier for holes is the channel's valence edge less the insulator's, and that for electrons is the insulator's conduction edge less the channel's. By our own rule, the glass's valence edge passes over one filled level for every 20 anions, which in oxides usually puts it 0.2 to 0.7 eV under the highest, and with nitrogen can put it further. Its conduction edge passes over up to as many empty levels that are spread over fewer than ten atoms.", "run_times": ["r²SCAN and HSE06 on the channel's crystal (8 atoms): 8 s on 16 vCPUs (Intel Xeon).", "melt, quench and vibrations of the glass with PET-MAD, 6 runs (117 atoms): 2,950 to 3,845 s each on 4 vCPUs (AMD EPYC).", "r²SCAN relaxation of the glass in the DFT code, 6 runs (117 atoms): 93 to 807 s each on 16 vCPUs (AMD EPYC, Intel Xeon).", "levels of the glass in the DFT code, once with HSE06 and twice with dielectric-dependent PBE0, 6 runs (117 atoms): 237 to 385 s each on 16 vCPUs (AMD EPYC, Intel Xeon).", "melt and quench of the insulator on the channel with PET-MAD, 10 runs (288 atoms): 717 to 1,830 s each on 16 vCPUs (AMD EPYC, Intel Xeon).", "r²SCAN relaxation of the stack in the DFT code, 10 runs (384 atoms): 203 to 526 s each on 16 vCPUs (AMD EPYC, Intel Xeon)."]}